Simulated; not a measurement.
{"material": "amorphous La₀.₇Zr₀.₃O₁.₆₅ on 4H-SiC", "family": "amorphous insulators on GaN and silicon carbide", "design": {"channel": "4H-SiC", "host": "La", "guest": "Zr", "share": 0.3, "nitrogen": 0}, "what": "one periodic stack of partly crystallised La₀.₇Zr₀.₃O₁.₆₅ and 4H-SiC(0001), with two interfaces", "formula": "La24Zr10C120H24O68Si120", "method": "Quenched from the melt with the learned potential PET-MAD, and partly relaxed in r²SCAN with the channel's inner planes held. The barriers use this stack's line-up, HSE06 edges for the channel, and dielectric-dependent PBE0 edges for the vibrating glass. The channel is two mirrored halves, whose backs are capped with hydrogen and face each other across a gap.", "check_against_measurements": {"summary": "Barriers for holes were compared with 18 photoemission values from three groups, mostly of simple oxides on GaN. A change of insulator within one group's values was 0.63 eV off, against 1.03 eV for predicting no change, but among the metal oxides alone it was hardly better than predicting no change. Barriers for electrons failed the same check (1.6 eV off, no better than no change), and oxynitrides, the interface's own dipole and the other properties are unchecked.", "properties": {"barrier for holes": {"bar": "missed, with an error in a change of 0.63 eV, where 0.5 was allowed and predicting no change gives 1.03", "least_change_taken_as_resolved": "0.65 eV"}}, "failed": {"barrier for electrons": "an error in a change of 1.63 eV, against a bar of 0.50 and 1.60 for predicting no change"}}, "known_limit": "Against 12 measured cases on GaN and SiC, ten of this method's conduction edges were within about 0.8 eV, as often high as low. MgO's was about 3 eV too low, and that of an oxide of Al and Ti 1.5 eV too high. So a change in the barrier for electrons between insulators was no better than predicting none.", "caveats": ["By our own rule, a cell is partly crystallised if its cations' strongest Bragg peak is over half a perfect crystal's. Glassy ones have 0.15 to 0.4 of it, and some lie between.", "The hybrid's gaps of these glasses can miss those of real films by about 2 eV either way. Silica's is 9.9 eV against a measured 8.9 (Afanas'ev and Stesmans, 2000), and MgO's barriers on GaN are 2.3 eV for holes and 0.1 for electrons, against a measured 1.2 and 2.8 (Supardan and colleagues, 2019)."], "caution": "Some of these results are doubtful; see the notes after them.", "quench_ps": 13.8, "partly_crystallised": true, "strongest_bragg_peak_of_the_cations": 0.659, "barriers_ev": {"electrons": 0.218, "holes": 2.113}, "r2scan_gap_at_one_k_point_ev": 1.737, "largest_force_left_ev_angstrom": 0.06, "structure_from_learned_potential": {"lattice_angstrom": [[9.228, 5.328, 0.0], [-9.228, 5.328, 0.0], [0.0, 0.0, 45.84]], "sites_fractional": [["Si", 0.0025, 0.5037, 0.597], ["Si", 0.1633, 0.8345, 0.5979], ["Si", 0.0007, 0.0038, 0.5966], ["Si", 0.1713, 0.3325, 0.597], ["Si", 0.3339, 0.6676, 0.6006], ["Si", 0.3339, 0.1651, 0.5974], ["Si", 0.4992, 0.4957, 0.599], ["Si", 0.6684, 0.8401, 0.5983], ["Si", 0.5026, 0.0016, 0.5984], ["Si", 0.6691, 0.3348, 0.598], ["Si", 0.8335, 0.6706, 0.5985], ["Si", 0.8421, 0.1744, 0.597], ["C", 0.1694, 0.6699, 0.5849], ["C", 0.3338, 0.9987, 0.5846], ["C", 0.1692, 0.1664, 0.5833], ["C", 0.3369, 0.5031, 0.5851], ["C", 0.4991, 0.8336, 0.585], ["C", 0.5017, 0.3327, 0.5842], ["C", 0.6656, 0.6681, 0.5858], ["C", 0.8343, 0.0036, 0.5836], ["C", 0.6696, 0.169, 0.5846], ["C", 0.834, 0.5032, 0.5847], ["C", 0.9982, 0.8341, 0.5838], ["C", 0.0065, 0.3394, 0.5834], ["Si", 0.1677, 0.6673, 0.5433], ["Si", 0.3333, 0.9995, 0.5431], ["Si", 0.1672, 0.1666, 0.5425], ["Si", 0.3343, 0.5012, 0.5435], ["Si", 0.4993, 0.8329, 0.5434], ["Si", 0.5002, 0.3333, 0.543], ["Si", 0.6663, 0.6669, 0.5436], ["Si", 0.8331, 0.0004, 0.5427], ["Si", 0.6668, 0.1669, 0.5431], ["Si", 0.8332, 0.5006, 0.543], ["Si", 0.9994, 0.8331, 0.5428], ["Si", 0.0012, 0.3345, 0.5426], ["C", 0.1667, 0.5, 0.5293], ["C", 0.3333, 0.8333, 0.5293], ["C", 0.1667, 1.0, 0.5293], ["C", 0.3333, 0.3333, 0.5293], ["C", 0.5, 0.6667, 0.5293], ["C", 0.5, 0.1667, 0.5293], ["C", 0.6667, 0.5, 0.5293], ["C", 0.8333, 0.8333, 0.5293], ["C", 0.6667, 1.0, 0.5293], ["C", 0.8333, 0.3333, 0.5293], ["C", 0.0, 0.6667, 0.5293], ["C", 0.0, 0.1667, 0.5293], ["Si", 0.1667, 0.5, 0.488], ["Si", 0.3333, 0.8333, 0.488], ["Si", 0.1667, 1.0, 0.488], ["Si", 0.3333, 0.3333, 0.488], ["Si", 0.5, 0.6667, 0.488], ["Si", 0.5, 0.1667, 0.488], ["Si", 0.6667, 0.5, 0.488], ["Si", 0.8333, 0.8333, 0.488], ["Si", 0.6667, 1.0, 0.488], ["Si", 0.8333, 0.3333, 0.488], ["Si", 0.0, 0.6667, 0.488], ["Si", 0.0, 0.1667, 0.488], ["C", 0.1667, 0.6667, 0.4742], ["C", 0.3333, 0.0, 0.4742], ["C", 0.1667, 0.1667, 0.4742], ["C", 0.3333, 0.5, 0.4742], ["C", 0.5, 0.8333, 0.4742], ["C", 0.5, 0.3333, 0.4742], ["C", 0.6667, 0.6667, 0.4742], ["C", 0.8333, 0.0, 0.4742], ["C", 0.6667, 0.1667, 0.4742], ["C", 0.8333, 0.5, 0.4742], ["C", 0.0, 0.8333, 0.4742], ["C", 0.0, 0.3333, 0.4742], ["Si", 0.1667, 0.6667, 0.433], ["Si", 0.3333, 0.0, 0.433], ["Si", 0.1667, 0.1667, 0.433], ["Si", 0.3333, 0.5, 0.433], ["Si", 0.5, 0.8333, 0.433], ["Si", 0.5, 0.3333, 0.433], ["Si", 0.6667, 0.6667, 0.433], ["Si", 0.8333, 0.0, 0.433], ["Si", 0.6667, 0.1667, 0.433], ["Si", 0.8333, 0.5, 0.433], ["Si", 0.0, 0.8333, 0.433], ["Si", 0.0, 0.3333, 0.433], ["C", 1.0, 0.5, 0.4194], ["C", 0.1667, 0.8333, 0.4194], ["C", 0.0, 0.0, 0.4194], ["C", 0.1667, 0.3333, 0.4194], ["C", 0.3333, 0.6667, 0.4194], ["C", 0.3333, 0.1667, 0.4194], ["C", 0.5, 0.5, 0.4194], ["C", 0.6667, 0.8333, 0.4194], ["C", 0.5, 1.0, 0.4194], ["C", 0.6667, 0.3333, 0.4194], ["C", 0.8333, 0.6667, 0.4194], ["C", 0.8333, 0.1667, 0.4194], ["Si", 1.0, 0.5, 0.3781], ["Si", 0.1667, 0.8333, 0.3781], ["Si", 0.0, 0.0, 0.3781], ["Si", 0.1667, 0.3333, 0.3781], ["Si", 0.3333, 0.6667, 0.3781], ["Si", 0.3333, 0.1667, 0.3781], ["Si", 0.5, 0.5, 0.3781], ["Si", 0.6667, 0.8333, 0.3781], ["Si", 0.5, 1.0, 0.3781], ["Si", 0.6667, 0.3333, 0.3781], ["Si", 0.8333, 0.6667, 0.3781], ["Si", 0.8333, 0.1667, 0.3781], ["C", 0.1667, 0.6667, 0.3644], ["C", 0.3333, 0.0, 0.3644], ["C", 0.1667, 0.1667, 0.3644], ["C", 0.3333, 0.5, 0.3644], ["C", 0.5, 0.8333, 0.3644], ["C", 0.5, 0.3333, 0.3644], ["C", 0.6667, 0.6667, 0.3644], ["C", 0.8333, 0.0, 0.3644], ["C", 0.6667, 0.1667, 0.3644], ["C", 0.8333, 0.5, 0.3644], ["C", 0.0, 0.8333, 0.3644], ["C", 0.0, 0.3333, 0.3644], ["H", 0.1667, 0.6667, 0.341], ["H", 0.3333, 0.0, 0.341], ["H", 0.1667, 0.1667, 0.341], ["H", 0.3333, 0.5, 0.341], ["H", 0.5, 0.8333, 0.341], ["H", 0.5, 0.3333, 0.341], ["H", 0.6667, 0.6667, 0.341], ["H", 0.8333, 0.0, 0.341], ["H", 0.6667, 0.1667, 0.341], ["H", 0.8333, 0.5, 0.341], ["H", 0.0, 0.8333, 0.341], ["H", 0.0, 0.3333, 0.341], ["Si", 0.0012, 0.5004, 0.0039], ["Si", 0.1649, 0.8302, 0.9986], ["Si", 0.996, 0.0025, 0.0002], ["Si", 0.1622, 0.3313, 0.0007], ["Si", 0.3341, 0.6639, 0.9992], ["Si", 0.331, 0.1653, 0.998], ["Si", 0.5004, 0.4997, 0.9983], ["Si", 0.6664, 0.8347, 0.9974], ["Si", 0.4989, 0.0022, 0.9993], ["Si", 0.6718, 0.3366, 0.9995], ["Si", 0.8346, 0.6695, 0.9994], ["Si", 0.8306, 0.1698, 0.0011], ["C", 0.1693, 0.6676, 0.0139], ["C", 0.3305, 0.9989, 0.0129], ["C", 0.1661, 0.1663, 0.0137], ["C", 0.3335, 0.498, 0.0134], ["C", 0.5001, 0.8339, 0.0126], ["C", 0.5004, 0.3329, 0.0123], ["C", 0.6664, 0.6679, 0.0126], ["C", 0.8293, 0.0004, 0.0137], ["C", 0.6641, 0.1681, 0.0143], ["C", 0.8345, 0.5036, 0.0142], ["C", 0.0002, 0.835, 0.0132], ["C", 0.9983, 0.3333, 0.0154], ["Si", 0.1673, 0.667, 0.0551], ["Si", 0.3327, 0.9999, 0.0542], ["Si", 0.167, 0.1664, 0.0547], ["Si", 0.3339, 0.4998, 0.0545], ["Si", 0.5004, 0.8335, 0.0541], ["Si", 0.4998, 0.333, 0.054], ["Si", 0.6665, 0.6672, 0.0542], ["Si", 0.832, 0.9994, 0.0547], ["Si", 0.6656, 0.1667, 0.055], ["Si", 0.8335, 0.5006, 0.0553], ["Si", 0.0002, 0.8338, 0.0545], ["Si", 0.9998, 0.3334, 0.0558], ["C", 0.1667, 0.5, 0.0685], ["C", 0.3333, 0.8333, 0.0685], ["C", 0.1667, 1.0, 0.0685], ["C", 0.3333, 0.3333, 0.0685], ["C", 0.5, 0.6667, 0.0685], ["C", 0.5, 0.1667, 0.0685], ["C", 0.6667, 0.5, 0.0685], ["C", 0.8333, 0.8333, 0.0685], ["C", 0.6667, 1.0, 0.0685], ["C", 0.8333, 0.3333, 0.0685], ["C", 0.0, 0.6667, 0.0685], ["C", 0.0, 0.1667, 0.0685], ["Si", 0.1667, 0.5, 0.1099], ["Si", 0.3333, 0.8333, 0.1099], ["Si", 0.1667, 1.0, 0.1099], ["Si", 0.3333, 0.3333, 0.1099], ["Si", 0.5, 0.6667, 0.1099], ["Si", 0.5, 0.1667, 0.1099], ["Si", 0.6667, 0.5, 0.1099], ["Si", 0.8333, 0.8333, 0.1099], ["Si", 0.6667, 1.0, 0.1099], ["Si", 0.8333, 0.3333, 0.1099], ["Si", 0.0, 0.6667, 0.1099], ["Si", 0.0, 0.1667, 0.1099], ["C", 0.1667, 0.6667, 0.1236], ["C", 0.3333, 0.0, 0.1236], ["C", 0.1667, 0.1667, 0.1236], ["C", 0.3333, 0.5, 0.1236], ["C", 0.5, 0.8333, 0.1236], ["C", 0.5, 0.3333, 0.1236], ["C", 0.6667, 0.6667, 0.1236], ["C", 0.8333, 0.0, 0.1236], ["C", 0.6667, 0.1667, 0.1236], ["C", 0.8333, 0.5, 0.1236], ["C", 0.0, 0.8333, 0.1236], ["C", 0.0, 0.3333, 0.1236], ["Si", 0.1667, 0.6667, 0.1648], ["Si", 0.3333, 0.0, 0.1648], ["Si", 0.1667, 0.1667, 0.1648], ["Si", 0.3333, 0.5, 0.1648], ["Si", 0.5, 0.8333, 0.1648], ["Si", 0.5, 0.3333, 0.1648], ["Si", 0.6667, 0.6667, 0.1648], ["Si", 0.8333, 0.0, 0.1648], ["Si", 0.6667, 0.1667, 0.1648], ["Si", 0.8333, 0.5, 0.1648], ["Si", 0.0, 0.8333, 0.1648], ["Si", 0.0, 0.3333, 0.1648], ["C", 1.0, 0.5, 0.1784], ["C", 0.1667, 0.8333, 0.1784], ["C", 0.0, 0.0, 0.1784], ["C", 0.1667, 0.3333, 0.1784], ["C", 0.3333, 0.6667, 0.1784], ["C", 0.3333, 0.1667, 0.1784], ["C", 0.5, 0.5, 0.1784], ["C", 0.6667, 0.8333, 0.1784], ["C", 0.5, 1.0, 0.1784], ["C", 0.6667, 0.3333, 0.1784], ["C", 0.8333, 0.6667, 0.1784], ["C", 0.8333, 0.1667, 0.1784], ["Si", 1.0, 0.5, 0.2197], ["Si", 0.1667, 0.8333, 0.2197], ["Si", 0.0, 0.0, 0.2197], ["Si", 0.1667, 0.3333, 0.2197], ["Si", 0.3333, 0.6667, 0.2197], ["Si", 0.3333, 0.1667, 0.2197], ["Si", 0.5, 0.5, 0.2197], ["Si", 0.6667, 0.8333, 0.2197], ["Si", 0.5, 1.0, 0.2197], ["Si", 0.6667, 0.3333, 0.2197], ["Si", 0.8333, 0.6667, 0.2197], ["Si", 0.8333, 0.1667, 0.2197], ["C", 0.1667, 0.6667, 0.2335], ["C", 0.3333, 0.0, 0.2335], ["C", 0.1667, 0.1667, 0.2335], ["C", 0.3333, 0.5, 0.2335], ["C", 0.5, 0.8333, 0.2335], ["C", 0.5, 0.3333, 0.2335], ["C", 0.6667, 0.6667, 0.2335], ["C", 0.8333, 0.0, 0.2335], ["C", 0.6667, 0.1667, 0.2335], ["C", 0.8333, 0.5, 0.2335], ["C", 0.0, 0.8333, 0.2335], ["C", 0.0, 0.3333, 0.2335], ["H", 0.1667, 0.6667, 0.2568], ["H", 0.3333, 0.0, 0.2568], ["H", 0.1667, 0.1667, 0.2568], ["H", 0.3333, 0.5, 0.2568], ["H", 0.5, 0.8333, 0.2568], ["H", 0.5, 0.3333, 0.2568], ["H", 0.6667, 0.6667, 0.2568], ["H", 0.8333, 0.0, 0.2568], ["H", 0.6667, 0.1667, 0.2568], ["H", 0.8333, 0.5, 0.2568], ["H", 0.0, 0.8333, 0.2568], ["H", 0.0, 0.3333, 0.2568], ["O", 0.3259, 0.9844, 0.9086], ["O", 0.5054, 0.5053, 0.9625], ["O", 0.6407, 0.0748, 0.9068], ["O", 0.0335, 0.1294, 0.8025], ["Zr", 0.5277, 0.0349, 0.7301], ["O", 0.5038, 0.6324, 0.9094], ["O", 0.2867, 0.5916, 0.7762], ["La", 0.6017, 0.4346, 0.7327], ["O", 0.9707, 0.691, 0.6878], ["O", 0.1661, 0.6101, 0.708], ["Zr", 0.8919, 0.7476, 0.8698], ["O", 0.5084, 0.0036, 0.6343], ["O", 0.7732, 0.8449, 0.7878], ["O", 0.1793, 0.3249, 0.632], ["Zr", 0.6897, 0.6551, 0.8088], ["O", 0.5476, 0.2018, 0.7524], ["O", 0.5234, 0.25, 0.8726], ["La", 0.0526, 0.9202, 0.7967], ["O", 0.2776, 0.7638, 0.8473], ["O", 0.2444, 0.4505, 0.8703], ["O", 0.8248, 0.1014, 0.8477], ["La", 0.3335, 0.8077, 0.7968], ["O", 0.9821, 0.633, 0.8824], ["O", 0.0069, 0.4367, 0.8379], ["O", 0.8315, 0.1864, 0.9664], ["O", 0.8799, 0.3589, 0.6848], ["O", 0.6753, 0.343, 0.6347], ["O", 0.0574, 0.9409, 0.8568], ["O", 0.7623, 0.1222, 0.7254], ["O", 0.3063, 0.8805, 0.7302], ["La", 0.1304, 0.4337, 0.665], ["O", 0.703, 0.2559, 0.8136], ["O", 0.3917, 0.3249, 0.6967], ["O", 0.1961, 0.618, 0.9119], ["O", 0.1035, 0.7289, 0.7756], ["La", 0.9104, 0.494, 0.7952], ["O", 0.9318, 0.3429, 0.9048], ["O", 0.5005, 0.4781, 0.6351], ["O", 0.8359, 0.6754, 0.6356], ["Zr", 0.4869, 0.2826, 0.663], ["La", 0.0727, 0.1903, 0.8599], ["Zr", 0.9321, 0.3332, 0.7286], ["La", 0.6136, 0.6742, 0.6669], ["O", 0.1477, 0.8359, 0.6338], ["Zr", 0.0743, 0.7284, 0.7305], ["O", 0.6707, 0.8529, 0.634], ["O", 0.3316, 0.6557, 0.964], ["O", 0.667, 0.4752, 0.6829], ["La", 0.7994, 0.0982, 0.7995], ["O", 0.9608, 0.3181, 0.7719], ["O", 0.8565, 0.8218, 0.9083], ["O", 0.6967, 0.5059, 0.9111], ["La", 0.4262, 0.8339, 0.9273], ["O", 0.6894, 0.5024, 0.7823], ["O", 0.3272, 0.1601, 0.9623], ["O", 0.0865, 0.2949, 0.713], ["O", 0.5291, 0.8679, 0.6974], ["La", 0.8561, 0.0877, 0.928], ["O", 0.3094, 0.0075, 0.8062], ["Zr", 0.1455, 0.5778, 0.8687], ["O", 0.1415, 0.3256, 0.9661], ["Zr", 0.6726, 0.6556, 0.9336], ["La", 0.9314, 0.5246, 0.9333], ["O", 0.4792, 0.5033, 0.8158], ["O", 0.1561, 0.8133, 0.9633], ["O", 0.6685, 0.8317, 0.9612], ["La", 0.7586, 0.2603, 0.8671], ["La", 0.4878, 0.2592, 0.8006], ["O", 0.298, 0.2379, 0.8392], ["La", 0.1197, 0.969, 0.9319], ["O", 0.5979, 0.6539, 0.7243], ["La", 0.2286, 0.3732, 0.7967], ["La", 0.3153, 0.0268, 0.8602], ["La", 0.5317, 0.207, 0.9294], ["La", 0.4776, 0.4564, 0.8681], ["O", 0.9853, 0.0072, 0.965], ["O", 0.3421, 0.3006, 0.7624], ["O", 0.1791, 0.9898, 0.6863], ["Zr", 0.0019, 0.8776, 0.6628], ["O", 0.3253, 0.6651, 0.637], ["O", 0.5188, 0.1326, 0.6883], ["O", 0.8342, 0.6646, 0.9636], ["O", 0.8633, 0.193, 0.6319], ["O", 0.8394, 0.8873, 0.686], ["La", 0.3246, 0.8743, 0.6684], ["La", 0.717, 0.072, 0.6671], ["O", 0.0003, 0.0036, 0.6319], ["O", 0.6961, 0.3512, 0.9643], ["La", 0.1983, 0.1532, 0.7226], ["O", 0.8958, 0.6954, 0.8211], ["O", 0.0122, 0.8883, 0.7424], ["Zr", 0.8507, 0.5081, 0.663], ["O", 0.1132, 0.1705, 0.9077], ["O", 0.688, 0.6696, 0.8534], ["O", 0.3444, 0.1638, 0.6331], ["La", 0.3801, 0.6684, 0.7314], ["O", 0.4995, 0.0092, 0.9639], ["La", 0.2667, 0.4465, 0.9283], ["O", 0.902, 0.5108, 0.7395], ["O", 0.998, 0.5097, 0.6332], ["O", 0.5454, 0.902, 0.7615], ["La", 0.7758, 0.8859, 0.7347]]}, "structure_after_r2scan": {"lattice_angstrom": [[9.228, 5.328, 0.0], [-9.228, 5.328, 0.0], [0.0, 0.0, 45.84]], "sites_fractional": [["Si", 0.0016, 0.5022, 0.5968], ["Si", 0.1634, 0.8331, 0.598], ["Si", 0.0009, 0.0021, 0.5971], ["Si", 0.171, 0.3312, 0.5969], ["Si", 0.3341, 0.6658, 0.5999], ["Si", 0.3332, 0.1634, 0.5974], ["Si", 0.4985, 0.4941, 0.5989], ["Si", 0.6679, 0.8379, 0.5981], ["Si", 0.5034, 0.0003, 0.5982], ["Si", 0.6684, 0.3327, 0.5977], ["Si", 0.8334, 0.6689, 0.5984], ["Si", 0.8415, 0.1727, 0.5969], ["C", 0.1687, 0.6685, 0.5848], ["C", 0.3339, 0.9975, 0.5846], ["C", 0.1685, 0.1648, 0.5834], ["C", 0.3365, 0.5012, 0.5847], ["C", 0.4995, 0.8324, 0.5847], ["C", 0.501, 0.331, 0.5842], ["C", 0.6657, 0.6666, 0.5857], ["C", 0.8348, 0.0021, 0.5838], ["C", 0.6696, 0.1678, 0.5844], ["C", 0.8333, 0.5016, 0.5846], ["C", 0.9984, 0.8331, 0.584], ["C", 0.0058, 0.338, 0.5834], ["Si", 0.1676, 0.6671, 0.5433], ["Si", 0.3333, 0.9992, 0.5432], ["Si", 0.167, 0.1661, 0.5427], ["Si", 0.3342, 0.5008, 0.5434], ["Si", 0.4994, 0.8327, 0.5434], ["Si", 0.5, 0.3328, 0.543], ["Si", 0.6662, 0.6666, 0.5436], ["Si", 0.8333, 0.0002, 0.5429], ["Si", 0.6669, 0.1667, 0.5431], ["Si", 0.8331, 0.5004, 0.543], ["Si", 0.9995, 0.833, 0.5429], ["Si", 0.0013, 0.3344, 0.5426], ["C", 0.1667, 0.5, 0.5293], ["C", 0.3333, 0.8333, 0.5293], ["C", 0.1667, 1.0, 0.5293], ["C", 0.3333, 0.3333, 0.5293], ["C", 0.5, 0.6667, 0.5293], ["C", 0.5, 0.1667, 0.5293], ["C", 0.6667, 0.5, 0.5293], ["C", 0.8333, 0.8333, 0.5293], ["C", 0.6667, 1.0, 0.5293], ["C", 0.8333, 0.3333, 0.5293], ["C", 0.0, 0.6667, 0.5293], ["C", 0.0, 0.1667, 0.5293], ["Si", 0.1667, 0.5, 0.488], ["Si", 0.3333, 0.8333, 0.488], ["Si", 0.1667, 1.0, 0.488], ["Si", 0.3333, 0.3333, 0.488], ["Si", 0.5, 0.6667, 0.488], ["Si", 0.5, 0.1667, 0.488], ["Si", 0.6667, 0.5, 0.488], ["Si", 0.8333, 0.8333, 0.488], ["Si", 0.6667, 1.0, 0.488], ["Si", 0.8333, 0.3333, 0.488], ["Si", 0.0, 0.6667, 0.488], ["Si", 0.0, 0.1667, 0.488], ["C", 0.1667, 0.6667, 0.4742], ["C", 0.3333, 0.0, 0.4742], ["C", 0.1667, 0.1667, 0.4742], ["C", 0.3333, 0.5, 0.4742], ["C", 0.5, 0.8333, 0.4742], ["C", 0.5, 0.3333, 0.4742], ["C", 0.6667, 0.6667, 0.4742], ["C", 0.8333, 0.0, 0.4742], ["C", 0.6667, 0.1667, 0.4742], ["C", 0.8333, 0.5, 0.4742], ["C", 0.0, 0.8333, 0.4742], ["C", 0.0, 0.3333, 0.4742], ["Si", 0.1667, 0.6667, 0.433], ["Si", 0.3333, 0.0, 0.433], ["Si", 0.1667, 0.1667, 0.433], ["Si", 0.3333, 0.5, 0.433], ["Si", 0.5, 0.8333, 0.433], ["Si", 0.5, 0.3333, 0.433], ["Si", 0.6667, 0.6667, 0.433], ["Si", 0.8333, 0.0, 0.433], ["Si", 0.6667, 0.1667, 0.433], ["Si", 0.8333, 0.5, 0.433], ["Si", 0.0, 0.8333, 0.433], ["Si", 0.0, 0.3333, 0.433], ["C", 1.0, 0.5, 0.4194], ["C", 0.1667, 0.8333, 0.4194], ["C", 0.0, 0.0, 0.4194], ["C", 0.1667, 0.3333, 0.4194], ["C", 0.3333, 0.6667, 0.4194], ["C", 0.3333, 0.1667, 0.4194], ["C", 0.5, 0.5, 0.4194], ["C", 0.6667, 0.8333, 0.4194], ["C", 0.5, 1.0, 0.4194], ["C", 0.6667, 0.3333, 0.4194], ["C", 0.8333, 0.6667, 0.4194], ["C", 0.8333, 0.1667, 0.4194], ["Si", 1.0, 0.5, 0.3781], ["Si", 0.1667, 0.8333, 0.3781], ["Si", 0.0, 0.0, 0.3781], ["Si", 0.1667, 0.3333, 0.3781], ["Si", 0.3333, 0.6667, 0.3781], ["Si", 0.3333, 0.1667, 0.3781], ["Si", 0.5, 0.5, 0.3781], ["Si", 0.6667, 0.8333, 0.3781], ["Si", 0.5, 1.0, 0.3781], ["Si", 0.6667, 0.3333, 0.3781], ["Si", 0.8333, 0.6667, 0.3781], ["Si", 0.8333, 0.1667, 0.3781], ["C", 0.1667, 0.6667, 0.3644], ["C", 0.3333, 0.0, 0.3644], ["C", 0.1667, 0.1667, 0.3644], ["C", 0.3333, 0.5, 0.3644], ["C", 0.5, 0.8333, 0.3644], ["C", 0.5, 0.3333, 0.3644], ["C", 0.6667, 0.6667, 0.3644], ["C", 0.8333, 0.0, 0.3644], ["C", 0.6667, 0.1667, 0.3644], ["C", 0.8333, 0.5, 0.3644], ["C", 0.0, 0.8333, 0.3644], ["C", 0.0, 0.3333, 0.3644], ["H", 0.1667, 0.6667, 0.341], ["H", 0.3333, 0.0, 0.341], ["H", 0.1667, 0.1667, 0.341], ["H", 0.3333, 0.5, 0.341], ["H", 0.5, 0.8333, 0.341], ["H", 0.5, 0.3333, 0.341], ["H", 0.6667, 0.6667, 0.341], ["H", 0.8333, 0.0, 0.341], ["H", 0.6667, 0.1667, 0.341], ["H", 0.8333, 0.5, 0.341], ["H", 0.0, 0.8333, 0.341], ["H", 0.0, 0.3333, 0.341], ["Si", 0.0003, 0.4988, 0.0094], ["Si", 0.1622, 0.8293, 0.9985], ["Si", 0.9959, 0.0026, 0.0001], ["Si", 0.1626, 0.3315, 0.0007], ["Si", 0.3343, 0.6628, 0.9991], ["Si", 0.3307, 0.1646, 0.998], ["Si", 0.5002, 0.499, 0.998], ["Si", 0.6658, 0.8345, 0.9977], ["Si", 0.4971, 0.9997, 0.9994], ["Si", 0.6695, 0.3347, 0.9989], ["Si", 0.834, 0.6702, 0.9992], ["Si", 0.8278, 0.1676, 0.0011], ["C", 0.1683, 0.6665, 0.0137], ["C", 0.3291, 0.9971, 0.0127], ["C", 0.166, 0.1665, 0.0135], ["C", 0.3333, 0.4976, 0.0132], ["C", 0.4991, 0.8326, 0.0126], ["C", 0.5, 0.3326, 0.012], ["C", 0.6659, 0.6672, 0.0124], ["C", 0.8291, 0.0001, 0.0136], ["C", 0.6624, 0.1669, 0.0141], ["C", 0.8339, 0.5027, 0.0137], ["C", 0.999, 0.8346, 0.0131], ["C", 0.9972, 0.3313, 0.0155], ["Si", 0.168, 0.6676, 0.0557], ["Si", 0.3322, 0.9998, 0.0541], ["Si", 0.1674, 0.1666, 0.0545], ["Si", 0.3344, 0.4995, 0.0544], ["Si", 0.5006, 0.8332, 0.0541], ["Si", 0.4993, 0.3324, 0.0539], ["Si", 0.6665, 0.6674, 0.0541], ["Si", 0.8315, 0.9991, 0.0546], ["Si", 0.6648, 0.166, 0.0548], ["Si", 0.8325, 0.5004, 0.0558], ["Si", 0.9999, 0.8342, 0.0544], ["Si", 0.9995, 0.3322, 0.0564], ["C", 0.1667, 0.5, 0.0685], ["C", 0.3333, 0.8333, 0.0685], ["C", 0.1667, 1.0, 0.0685], ["C", 0.3333, 0.3333, 0.0685], ["C", 0.5, 0.6667, 0.0685], ["C", 0.5, 0.1667, 0.0685], ["C", 0.6667, 0.5, 0.0685], ["C", 0.8333, 0.8333, 0.0685], ["C", 0.6667, 1.0, 0.0685], ["C", 0.8333, 0.3333, 0.0685], ["C", 0.0, 0.6667, 0.0685], ["C", 0.0, 0.1667, 0.0685], ["Si", 0.1667, 0.5, 0.1099], ["Si", 0.3333, 0.8333, 0.1099], ["Si", 0.1667, 1.0, 0.1099], ["Si", 0.3333, 0.3333, 0.1099], ["Si", 0.5, 0.6667, 0.1099], ["Si", 0.5, 0.1667, 0.1099], ["Si", 0.6667, 0.5, 0.1099], ["Si", 0.8333, 0.8333, 0.1099], ["Si", 0.6667, 1.0, 0.1099], ["Si", 0.8333, 0.3333, 0.1099], ["Si", 0.0, 0.6667, 0.1099], ["Si", 0.0, 0.1667, 0.1099], ["C", 0.1667, 0.6667, 0.1236], ["C", 0.3333, 0.0, 0.1236], ["C", 0.1667, 0.1667, 0.1236], ["C", 0.3333, 0.5, 0.1236], ["C", 0.5, 0.8333, 0.1236], ["C", 0.5, 0.3333, 0.1236], ["C", 0.6667, 0.6667, 0.1236], ["C", 0.8333, 0.0, 0.1236], ["C", 0.6667, 0.1667, 0.1236], ["C", 0.8333, 0.5, 0.1236], ["C", 0.0, 0.8333, 0.1236], ["C", 0.0, 0.3333, 0.1236], ["Si", 0.1667, 0.6667, 0.1648], ["Si", 0.3333, 0.0, 0.1648], ["Si", 0.1667, 0.1667, 0.1648], ["Si", 0.3333, 0.5, 0.1648], ["Si", 0.5, 0.8333, 0.1648], ["Si", 0.5, 0.3333, 0.1648], ["Si", 0.6667, 0.6667, 0.1648], ["Si", 0.8333, 0.0, 0.1648], ["Si", 0.6667, 0.1667, 0.1648], ["Si", 0.8333, 0.5, 0.1648], ["Si", 0.0, 0.8333, 0.1648], ["Si", 0.0, 0.3333, 0.1648], ["C", 1.0, 0.5, 0.1784], ["C", 0.1667, 0.8333, 0.1784], ["C", 0.0, 0.0, 0.1784], ["C", 0.1667, 0.3333, 0.1784], ["C", 0.3333, 0.6667, 0.1784], ["C", 0.3333, 0.1667, 0.1784], ["C", 0.5, 0.5, 0.1784], ["C", 0.6667, 0.8333, 0.1784], ["C", 0.5, 1.0, 0.1784], ["C", 0.6667, 0.3333, 0.1784], ["C", 0.8333, 0.6667, 0.1784], ["C", 0.8333, 0.1667, 0.1784], ["Si", 1.0, 0.5, 0.2197], ["Si", 0.1667, 0.8333, 0.2197], ["Si", 0.0, 0.0, 0.2197], ["Si", 0.1667, 0.3333, 0.2197], ["Si", 0.3333, 0.6667, 0.2197], ["Si", 0.3333, 0.1667, 0.2197], ["Si", 0.5, 0.5, 0.2197], ["Si", 0.6667, 0.8333, 0.2197], ["Si", 0.5, 1.0, 0.2197], ["Si", 0.6667, 0.3333, 0.2197], ["Si", 0.8333, 0.6667, 0.2197], ["Si", 0.8333, 0.1667, 0.2197], ["C", 0.1667, 0.6667, 0.2335], ["C", 0.3333, 0.0, 0.2335], ["C", 0.1667, 0.1667, 0.2335], ["C", 0.3333, 0.5, 0.2335], ["C", 0.5, 0.8333, 0.2335], ["C", 0.5, 0.3333, 0.2335], ["C", 0.6667, 0.6667, 0.2335], ["C", 0.8333, 0.0, 0.2335], ["C", 0.6667, 0.1667, 0.2335], ["C", 0.8333, 0.5, 0.2335], ["C", 0.0, 0.8333, 0.2335], ["C", 0.0, 0.3333, 0.2335], ["H", 0.1667, 0.6667, 0.2568], ["H", 0.3333, 0.0, 0.2568], ["H", 0.1667, 0.1667, 0.2568], ["H", 0.3333, 0.5, 0.2568], ["H", 0.5, 0.8333, 0.2568], ["H", 0.5, 0.3333, 0.2568], ["H", 0.6667, 0.6667, 0.2568], ["H", 0.8333, 0.0, 0.2568], ["H", 0.6667, 0.1667, 0.2568], ["H", 0.8333, 0.5, 0.2568], ["H", 0.0, 0.8333, 0.2568], ["H", 0.0, 0.3333, 0.2568], ["O", 0.3261, 0.9779, 0.9089], ["O", 0.5068, 0.5062, 0.962], ["O", 0.6415, 0.0679, 0.9071], ["O", 0.0341, 0.1299, 0.8028], ["Zr", 0.5323, 0.0304, 0.7303], ["O", 0.5033, 0.631, 0.9097], ["O", 0.2752, 0.5852, 0.7758], ["La", 0.5871, 0.4237, 0.7324], ["O", 0.9542, 0.6805, 0.6888], ["O", 0.1988, 0.6449, 0.6983], ["Zr", 0.8766, 0.7386, 0.8727], ["O", 0.5122, 0.0031, 0.634], ["O", 0.7754, 0.8408, 0.7881], ["O", 0.1795, 0.3234, 0.6319], ["Zr", 0.6922, 0.6503, 0.8086], ["O", 0.5552, 0.1994, 0.7523], ["O", 0.5239, 0.2515, 0.8751], ["La", 0.0484, 0.9171, 0.7987], ["O", 0.2825, 0.7653, 0.8457], ["O", 0.2439, 0.45, 0.868], ["O", 0.8253, 0.1031, 0.8482], ["La", 0.3342, 0.8116, 0.7944], ["O", 0.999, 0.6501, 0.8831], ["O", 0.004, 0.444, 0.8378], ["O", 0.8293, 0.1868, 0.9665], ["O", 0.8814, 0.3566, 0.6851], ["O", 0.6732, 0.3391, 0.6344], ["O", 0.0505, 0.9356, 0.8585], ["O", 0.766, 0.1151, 0.7243], ["O", 0.3114, 0.8741, 0.7345], ["La", 0.1314, 0.4375, 0.6638], ["O", 0.698, 0.2521, 0.8148], ["O", 0.383, 0.3104, 0.6957], ["O", 0.1994, 0.6158, 0.911], ["O", 0.0994, 0.7387, 0.7756], ["La", 0.9168, 0.4977, 0.7939], ["O", 0.9274, 0.347, 0.9053], ["O", 0.5, 0.4768, 0.6349], ["O", 0.8355, 0.6725, 0.6357], ["Zr", 0.4866, 0.2718, 0.6628], ["La", 0.0713, 0.1832, 0.8602], ["Zr", 0.9312, 0.3301, 0.7287], ["La", 0.6113, 0.6682, 0.6666], ["O", 0.1471, 0.8328, 0.634], ["Zr", 0.0817, 0.7504, 0.7296], ["O", 0.6693, 0.848, 0.6339], ["O", 0.3291, 0.654, 0.9639], ["O", 0.6602, 0.4646, 0.6829], ["La", 0.7961, 0.0948, 0.7997], ["O", 0.9484, 0.307, 0.7722], ["O", 0.8556, 0.8407, 0.9091], ["O", 0.7297, 0.5496, 0.9057], ["La", 0.4296, 0.8285, 0.9267], ["O", 0.6947, 0.5024, 0.7803], ["O", 0.3273, 0.1578, 0.9622], ["O", 0.1044, 0.3229, 0.7148], ["O", 0.5302, 0.861, 0.6984], ["La", 0.8604, 0.091, 0.9283], ["O", 0.3107, 0.0082, 0.8067], ["Zr", 0.1498, 0.5821, 0.8673], ["O", 0.1364, 0.3286, 0.9662], ["Zr", 0.6761, 0.6654, 0.9343], ["La", 0.9435, 0.54, 0.9309], ["O", 0.4814, 0.4888, 0.8151], ["O", 0.1469, 0.8056, 0.9632], ["O", 0.6678, 0.8324, 0.9611], ["La", 0.7577, 0.2608, 0.8668], ["La", 0.4898, 0.2559, 0.8003], ["O", 0.2951, 0.2302, 0.8396], ["La", 0.1237, 0.9729, 0.9321], ["O", 0.5865, 0.6429, 0.723], ["La", 0.2301, 0.3715, 0.7969], ["La", 0.3102, 0.0212, 0.8606], ["La", 0.5339, 0.1947, 0.9301], ["La", 0.475, 0.4557, 0.8677], ["O", 0.9853, 0.0064, 0.965], ["O", 0.3401, 0.2973, 0.761], ["O", 0.1681, 0.9574, 0.6909], ["Zr", 0.9996, 0.8677, 0.6629], ["O", 0.3265, 0.6617, 0.6361], ["O", 0.5178, 0.1252, 0.6888], ["O", 0.8323, 0.6632, 0.9633], ["O", 0.862, 0.1913, 0.6319], ["O", 0.8394, 0.886, 0.6861], ["La", 0.3259, 0.8617, 0.6679], ["La", 0.7191, 0.0629, 0.6666], ["O", 0.0019, 0.9993, 0.6326], ["O", 0.6948, 0.3543, 0.9638], ["La", 0.1903, 0.1521, 0.7222], ["O", 0.8892, 0.685, 0.8229], ["O", 0.0128, 0.896, 0.7432], ["Zr", 0.8463, 0.5014, 0.6631], ["O", 0.124, 0.1796, 0.9084], ["O", 0.6807, 0.6742, 0.8528], ["O", 0.3412, 0.1587, 0.6333], ["La", 0.3673, 0.6549, 0.7299], ["O", 0.4968, 0.0029, 0.9639], ["La", 0.2656, 0.4436, 0.9284], ["O", 0.9374, 0.5232, 0.7386], ["O", 0.9952, 0.5076, 0.633], ["O", 0.556, 0.9045, 0.7624], ["La", 0.764, 0.8757, 0.7349]]}, "definitions": "The barrier for holes is the channel's valence edge less the insulator's, and that for electrons is the insulator's conduction edge less the channel's. By our own rule, the glass's valence edge passes over one filled level for every 20 anions, which in oxides usually puts it 0.2 to 0.7 eV under the highest, and with nitrogen can put it further. Its conduction edge passes over up to as many empty levels that are spread over fewer than ten atoms.", "notes_on_the_results": {"caveats": ["Half or more of this design's stacks partly crystallised, so its mean barriers aren't those of a wholly amorphous insulator."]}, "run_times": ["r²SCAN and HSE06 on the channel's crystal (8 atoms): 8 s on 16 vCPUs (Intel Xeon).", "melt, quench and vibrations of the glass with PET-MAD, 6 runs (98 atoms): 1,840 to 1,894 s each on 4 vCPUs (AMD EPYC).", "r²SCAN relaxation of the glass in the DFT code, 6 runs (98 atoms): 285 to 915 s each on 16 vCPUs (AMD EPYC, Intel Xeon).", "levels of the glass in the DFT code, once with HSE06 and twice with dielectric-dependent PBE0, 6 runs (98 atoms): 290 to 583 s each on 16 vCPUs (AMD EPYC).", "melt and quench of the insulator on the channel with PET-MAD, 10 runs (270 atoms): 706 to 1,372 s each on 16 vCPUs (AMD EPYC, Intel Xeon).", "r²SCAN relaxation of the stack in the DFT code, 10 runs (366 atoms): 257 to 674 s each on 16 vCPUs (Intel Xeon)."]}